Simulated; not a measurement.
{"formula": "Mg2In5Bi5", "space_group": "C2/m", "property": "Bader charges", "method": {"name": "r²SCAN+rVV10, with Bader's analysis of the density", "program": "our DFT code", "known_error": "In our tests on over 100 crystals, our DFT code's and VASP's mean charges of an element differed by 0.01 e in the median, and by about 0.3 e at most, in perchlorates, where our DFT code's match a calculation with all the electrons."}, "notes": ["Sites are numbered by element in the order of the structure's list, and are given only where an element's atoms differ by 0.05 e or more.", "A Bader charge is not an oxidation state: in a salt it's usually smaller, and in an alloy it also counts how the atoms share the space.", "Our own script averages the atoms' charges, and gives any maximum of the density on a bond between two like atoms of a non-metal or metalloid to those atoms.", "Electrons between the atoms, as in an electride, count as an atom's unless the density has a maximum there.", "The values leave out spin–orbit coupling."], "values": {"mean_charges_e": {"Mg": 1.46, "In": 0.2, "Bi": -0.79}, "charges_of_unlike_sites_e": {"In1": 0.3, "In2": 0.08, "In3": 0.28, "Bi1": -0.36, "Bi2": -1.15, "Bi3": -0.64}, "mean_basin_volumes_Å3": {"Mg": 8.9, "In": 27.9, "Bi": 39.7}}, "structure": {"cell": {"a": 7.413, "b": 5.304, "c": 18.243, "beta": 97.1}, "sites": [["Mg", "4i", 0.1749, 0, 0.7372], ["In", "2a", 0, 0, 0], ["In", "4i", 0.3236, 0, 0.164], ["In", "4i", 0.3923, 0, 0.5823], ["Bi", "2c", 0, 0, 0.5], ["Bi", "4i", 0.2176, 0, 0.321], ["Bi", "4i", 0.3253, 0, 0.9021]], "relaxed_in": "r²SCAN+rVV10", "starting_structure": "a calculated one from the Alexandria database"}, "ground_state": {"method": "r²SCAN+rVV10", "program": "our DFT code", "energy_above_hull_meV_per_atom": 71, "magnetic_order": "none"}, "run_times": {"this_property": ["Our DFT code, r²SCAN+rVV10 single point with Bader charges (12 atoms, 288 k-points): 26 s on 16 vCPUs (AMD EPYC)."]}}